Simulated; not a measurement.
{"formula": "KFe2Mo2O10H3", "space_group": "C2/m", "property": "relaxed structure and formation energy", "method": {"name": "r²SCAN+U (U = 2.5 eV on Fe and 2.7 eV on Mo)", "program": "dft", "known_error": "On oxides and halides with a U in our tests, it missed measured formation enthalpies by 0.03 eV per atom and volumes by 1% on average. Its competing phases and elements may have used any of our builds. Put on one zero, their energies agreed within 0.13 meV per atom in nine of ten, but about one magnetic run in fifty ended in another state."}, "notes": ["The hull is built from a list of measured and predicted phases of these elements, in the same method. Most of those were relaxed by a learned potential and then loosely by DFT, which in a few left the potential's cell as it was.", "The energies of the metals with a U, and of O₂, F₂ and Cl₂, each have a shift that is fitted to measured formation enthalpies.", "A label such as O1 counts that element's sites, in the structure's order.", "The formation energy is relative to bcc K, Fe's fitted energy, Mo's fitted energy, O₂'s fitted energy and H₂ molecules.", "Our list of phases has no other structure of this formula, so none was compared.", "In our tests on oxides, the gap in r²SCAN with a U missed measured ones by 0.5 eV on average, and was about as often too wide as too narrow.", "r²SCAN+U can choose the wrong magnetic order, or give one to a crystal that really has none."], "caution": "Some of these results are doubtful; see the notes after them.", "structure": {"cell": {"a": 9.557, "b": 6.645, "c": 7.829, "beta": 116.21}, "sites": [["K", "2a", 0, 0, 0], ["Fe", "4f", 0.25, 0.25, 0.5], ["Mo", "4i", 0.4203, 0, 0.2182], ["O", "4i", 0.1423, 0, 0.5751], ["O", "4i", 0.2825, 0, 0.9817], ["O", "4i", 0.3189, 0, 0.366], ["O", "8j", 0.0395, 0.2832, 0.2634], ["H", "2c", 0, 0, 0.5], ["H", "4i", 0.177, 0, 0.7124]], "relaxed_in": "r²SCAN+U (U = 2.5 eV on Fe and 2.7 eV on Mo)", "before_relaxation": {"source": "a calculated one from the Materials Cloud three-dimensional crystals database, as copied in the data set Massive Atomic Diversity", "space_group": "C2/m", "cell": {"a": 9.5, "b": 6.397, "c": 7.818, "beta": 116.67}, "sites": [["K", "2a", 0, 0, 0], ["Fe", "4f", 0.25, 0.25, 0.5], ["Mo", "4i", 0.4183, 0, 0.2189], ["O", "4i", 0.1447, 0, 0.5834], ["O", "4i", 0.28, 0, 0.9781], ["O", "4i", 0.3146, 0, 0.368], ["O", "8j", 0.0437, 0.2779, 0.27], ["H", "2c", 0, 0, 0.5], ["H", "4i", 0.1825, 0, 0.7245]]}}, "values": {"formation_energy_eV_per_atom": -1.733, "energy_above_hull_meV_per_atom": 14, "band_gap_eV": 2.21, "gap_is_direct": false, "least_direct_gap_eV": 2.25, "density_g_per_cm3": 3.76, "volume_Å3_per_atom": 12.39, "magnetic_order": "antiferromagnetic", "kind_of_order_is_decided_in_this_method": true, "net_moment_μB_per_formula_unit": 0.0, "dimensions_of_bonding": 3, "is_polar": false, "nearest_neighbours_Å": {"O–H": 0.97, "Mo–O": 1.73, "Fe–O": 2.06, "K–O": 2.69}, "neighbours": {"K": "8 O (4 at 2.69, 2 at 2.77 and 2 at 3.13 Å)", "Fe": "6 O (2 at 2.06, 2 at 2.17 and 2 at 2.21 Å) [FeO₆ octahedron, angles 80 to 100°]", "Mo": "4 O (1 at 1.73, 2 at 1.77 and 1 at 1.81 Å) [MoO₄ tetrahedron]", "O1": "2 H at 0.97 and 1.22 Å (107° apart) and 2 Fe at 2.17 Å (Fe–O–Fe 100°)", "O2": "1 Mo at 1.73 Å and 1 K at 2.77 Å", "O3": "1 Mo at 1.81 Å, 2 Fe at 2.21 Å and 1 K at 3.13 Å", "O4": "1 Mo at 1.77 Å, 1 Fe at 2.06 Å (Mo–O–Fe 124°) and 1 K at 2.69 Å", "H1": "2 O at 1.22 Å (180° apart)", "H2": "1 O at 0.97 Å, facing 1 O at 1.89 Å (O–H···O 169°)"}, "shortest_distances_of_other_pairs_Å": {"Fe–Fe": 3.32, "Fe–Mo": 3.38, "K–Mo": 3.6, "K–Fe": 3.94, "Mo–Mo": 3.98}, "lowest_mixture_of_other_formulas": [{"formula": "FeO(OH)", "space_group": "Pnma", "share_of_atoms": 0.444, "formation_energy_eV_per_atom": -1.488, "structure_is_from": "the Materials Project"}, {"formula": "K2Mo2O7", "space_group": "P-1", "share_of_atoms": 0.306, "formation_energy_eV_per_atom": -2.135, "structure_is_from": "the Materials Project"}, {"formula": "MoO2", "space_group": "P4_2/mnm", "share_of_atoms": 0.167, "formation_energy_eV_per_atom": -2.052, "structure_is_from": "the Materials Project"}, {"formula": "H2O", "space_group": "Cmc2_1", "share_of_atoms": 0.083, "formation_energy_eV_per_atom": -1.094, "structure_is_from": "the Materials Project"}], "energy_above_that_mixture_meV_per_atom": 14}, "notes_on_the_results": {"notes": ["A learned potential took the relaxation's first steps, and DFT finished it. Its relaxation looked for no distortion of lower symmetry, except any that an order of spins or orbitals brings. A separate calculation of its harmonic phonons, in the same method, gave an imaginary mode. That may mean that the crystal would distort at 0 K, but in a metal or a magnet it can also be only an error of that calculation. These values are for the structure as given.", "Through its 6 O, Fe shares edges with 2 Fe, and corners with 4 Mo. Through its 4 O, Mo shares corners with 4 Fe. That count leaves out K.", "Occupations of the d shells' natural orbitals, out of 1 for each spin, with U = 2.5 eV on Fe and 2.7 eV on Mo: Fe, majority 1.00 × 3, 0.99, 0.98 and minority 0.98, 0.12, 0.08, 0.03 × 2; Mo, 0.41, 0.40 × 3, 0.38 in both spins.", "The electrons with a U may settle in several states, and this is the lowest that a search found in this cell.", "The band gap is indirect, from the zone-boundary point k = (1, 0, 0) to the zone-boundary point k = (0.5, 0.5, −0.5). The least direct gap lies at the zone-boundary point k = (0.5, 0.5, 0). Here k is in the reciprocal axes of the conventional cell."]}, "run_times": {"relaxation_and_ground_state": ["r²SCAN+U single point, 10 runs (18 atoms): from 14 s (48 k-points, light settings) to 45 s (48 k-points, spin-polarised) on 4 vCPUs (AMD EPYC), summing to 4.8 min.", "r²SCAN+U single point, 10 runs (spin-polarised): from 13 s (18 atoms, 48 k-points, light settings) to 63 s (36 atoms, 24 k-points, light settings) on 16 vCPUs (AMD EPYC), summing to 4.6 min.", "r²SCAN+U search for the lowest filling of the orbitals, 2 runs (18 atoms, 12 k-points, spin-polarised, light settings): 27 s to 6.5 min each on 4 vCPUs (AMD EPYC).", "r²SCAN+U relaxation (18 atoms, 48 k-points, spin-polarised, 7 steps): 24 s on 16 vCPUs (AMD EPYC).", "r²SCAN+U single point with band energies, 3 runs (18 atoms, 189 k-points, spin-polarised): from 34 s (bands at 111 k-points) to 39 s (bands at 182 k-points) on 16 vCPUs (AMD EPYC), summing to 1.8 min.", "Together these used 2.6 vCPU-hours."]}}